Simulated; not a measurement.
{"formula": "NaAm3TaO6", "space_group": "R-3c", "property": "altermagnetism and spin splitting", "method": {"name": "r²SCAN", "program": "dft", "known_error": "Its classing of a given order agreed with a second analysis for all 137 antiferromagnets in our tests, so it is as sure as the calculated order and structure."}, "notes": ["These values belong to the calculated collinear order, which may well not be the real one, and another order would have others.", "The values leave out spin–orbit coupling.", "The remaining notes are on the crystal's structure and ground state.", "Nearly all the compounds of Am from which the hull is built are copies of like elements' compounds, so a missing competing phase is likelier than usual.", "A partly filled 5f shell has several states in r²SCAN, and a calculation can end in one that is up to 0.1 eV per atom above the lowest, with another gap and another ranking of the magnetic orders. In our tests against measurement, r²SCAN bound trivalent americium too weakly, by about 0.8 eV for each Am atom, and tetravalent by 0.4. So it can make americium divalent where it really isn't.", "The moments on americium are the spins alone, without the orbital moment. In trivalent americium, the usual kind, the orbital moment cancels the spin, so americium may really have no moment.", "r²SCAN puts the filled 5f levels of americium too high and the empty ones too low, so the real gap may be much wider than r²SCAN's, as it was by 1.5 to 2 eV in our tests of three dioxides.", "The ground state's two gaps alone don't show whether spin–orbit coupling has inverted the bands.", "With spin–orbit coupling a gap in r²SCAN is usually too narrow, unless the bands are inverted, so it needn't be nearer the real one than the gap without.", "r²SCAN can choose the wrong magnetic order, or give one to a crystal that really has none."], "caution": "The crystal's structure or ground state is in some doubt; see the notes after the results.", "values": {"is_altermagnet": false, "largest_spin_moment_within_a_sphere_μB": 6.03, "best_other_order_less_best_altermagnet_meV_per_magnetic_atom": -12}, "structure": {"cell": {"a": 9.647, "c": 11.571}, "sites": [["Na", "6a", 0, 0, 0.25], ["Am", "18e", 0.3505, 0, 0.25], ["Ta", "6b", 0, 0, 0], ["O", "36f", 0.0214, 0.1799, 0.3984]], "relaxed_in": "r²SCAN", "starting_structure": "a guess, made by putting other elements into another crystal's structure, with its cell estimated from like compounds, by learned potentials and a fit to DFT's volumes"}, "ground_state": {"method": "r²SCAN", "program": "dft", "energy_above_hull_meV_per_atom": 12, "magnetic_order": "antiferromagnetic"}, "notes_on_the_results": {"notes": ["In the calculated order, spins are opposed in 1/3 of the Am–Am pairs at 3.68 Å and in 2/3 at 3.87 Å. The real crystal's pattern can be another.", "It isn't an altermagnet, since an inversion takes one spin's atoms to the other's, which makes the two spins' bands the same at every k-point. Of the orders that were searched, the best altermagnet lies 12 meV per Am higher. That compares the best order of each sort on the structure and k-points of the search's rougher runs, and so leaves out what each gains by relaxing.", "The remaining notes are on the crystal's structure and ground state.", "In its magnetic order, a distortion strains the crystal by up to 0.2% and shifts atoms by up to 0.01 Å, which is averaged out in the structure that is given."]}}